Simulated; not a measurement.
{"formula": "ThHSI", "space_group": "R3m", "property": "spin–orbit splittings at the band edges", "method": {"name": "r²SCAN with spin–orbit coupling", "program": "dft", "known_error": "In our tests on 11 semiconductors with no atom heavier than tellurium, r²SCAN's split-off energies were typically 5% under the measured ones (in Carrier and Wei, arXiv:cond-mat/0403409), while its gaps are usually too narrow, and its spin splittings have had only one test against measurement (Sakano et al., arXiv:1205.3005)."}, "notes": ["The bands, and so the gap, were made self-consistent with spin–orbit coupling, with no atom moved.", "Coordinates of k are in the reciprocal axes of the conventional cell.", "The remaining notes are on the crystal's structure and ground state.", "The gap in r²SCAN+rVV10 is typically 20 to 30% too narrow, by our tests."], "structure": {"cell": {"a": 4.061, "c": 21.045}, "sites": [["Th", "3a", 0, 0, 0], ["H", "3a", 0, 0, 0.343], ["S", "3a", 0, 0, 0.5949], ["I", "3a", 0, 0, 0.7756]], "relaxed_in": "r²SCAN+rVV10", "starting_structure": "a calculated one from the Alexandria database"}, "values": {"r²SCAN_gap_without_the_coupling_eV": 3.38, "r²SCAN_gap_with_the_coupling_eV": 3.28, "valence_top_at": "near k = (0.1, 0.13, 0.01)", "conduction_bottom_at": "near k = (0.31, 0.34, 0.98)", "valence_spin_splitting_meV": 140, "conduction_spin_splitting_meV": 53}, "ground_state": {"method": "r²SCAN+rVV10", "program": "dft", "energy_above_hull_meV_per_atom": 10, "magnetic_order": "none"}, "notes_on_the_results": {"notes": ["Without the coupling, neither edge is a threefold level that lies clear of the other bands, so no split-off energy is given.", "Spins at the valence edge: the band's two branches lie 143 meV apart. The edge is a valley away from the k-points at which time reversal makes them meet, so it has no linear coefficient. Of such points the band comes nearest to the edge at Γ, 204 meV lower, near which its branches part by 2αk, with α of 0.13 eV Å across [0 0 1] and next to nothing along it.", "Spins at the conduction edge: the band's two branches lie 53 meV apart, with their spins along [0 0 1]. The edge is a valley away from the k-points at which time reversal makes them meet, so it has no linear coefficient. Of such points the band comes nearest to the edge at Γ, 164 meV higher, near which its branches part by 2αk, with α of 0.16 eV Å across [0 0 1] and next to nothing along it."]}, "run_times": {"this_property": ["r²SCAN single point, 2 runs (4 atoms): 5 s (108 k-points) and 5 s (400 k-points) on 4 vCPUs (AMD EPYC).", "r²SCAN single point with band energies, 3 runs (4 atoms, 108 k-points): from 4 s (bands at 24 k-points) to 7 s (bands at 69 k-points) on 4 vCPUs (AMD EPYC), summing to 17 s.", "r²SCAN+SOC single point with band energies (4 atoms, 108 k-points, with a search for the band edges over many further k-points): 7 s on 16 vCPUs (AMD EPYC).", "Together these used 3.7 vCPU-minutes."]}}